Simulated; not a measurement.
{"material": "Fm-3m NbN(100) on P6₃/mmc Ti₂InN(0001)", "family": "joints between two conductors", "design": {"substrate": "Ti2InN", "film": "NbN", "fit": 1}, "method": "One abrupt interface between two stoichiometric slabs in vacuum, at 0 K, with the film strained to the substrate. Indices are on the axes of each space group's standard setting. Each crystal was relaxed beforehand in r²SCAN+rVV10 in VASP. The learned potential PET-MAD ranked its faces and endings, and with D3 chose the arrangement, and but for magnetic metals and some other magnets set the film's thinning and inner displacements and each slab's far face, which DFT holds as they are. r²SCAN+rVV10 in our DFT code (PAW, 480 eV, dipole correction) relaxed up to 6 Å on each side of the interface, and the same atoms of each slab alone, for up to three pairs of endings. The values are those of the pair with the highest work of separation less the cost of its two cuts, which is the potential's less what the bare slabs gain in DFT.", "check_against_measurements": {"summary": "The works were compared with published values for 30 pairs. The 6 pairs of solid elements, whose values rest on estimated surface energies, were 0.27 J/m² off (root mean square), but the 24 of a metal on a carbide, nitride or boride, mostly measured as liquid drops and then raised by 28% (the median by which the solid metals' calculated surface energies exceed their liquids' measured surface tensions), were 1.3 J/m² too high on average, and their differences hardly beat predicting none (1.15 against 1.26 J/m²). The work functions of 41 faces, nearly all of elements, were 0.31 eV off, and 0.11 eV too low on average. Works between other compounds, and the distance, are unchecked. About a fifth of the library was added after this comparison: most of its magnets, ordered alloys and semimetals, every crystal of over 24 atoms, and those with Pr, Nd or a noble gas.", "properties": {"work of separation": {"bar": "missed, with an error in a change of 1.18 J/m², against a bar of 0.45 and 1.44 for predicting no change", "least_change_taken_as_resolved": "1.45 J/m²"}, "contact potential": {"bar": "missed, with an error in a change of 0.41 eV, against a bar of 0.30 and 0.82 for predicting no change", "least_change_taken_as_resolved": "0.45 eV"}}}, "warnings": ["Nothing tests how far the two crystals would react in time, or whether this interface could be grown. Other faces, endings or oxygen contents can give very different values."], "substrate": {"formula": "Ti2InN", "space_group": "P6_3/mmc", "lattice_lengths_A": [3.065, 3.065, 13.999], "face": "(0001)", "cells_in_the_ending": 1, "outer_planes_before_relaxing": "Ti, N at 1.1 Å, Ti at 2.2 Å", "on_the_relaxed_bare_face": "each element's outermost atom lies at a depth of 0.0 Å for Ti, 1.1 Å for N and 4.6 Å for In", "bare_work_function_eV": 4.87}, "film": {"formula": "NbN", "space_group": "Fm-3m", "lattice_lengths_A": [4.404, 4.404, 4.404], "face": "(100)", "cells_in_the_ending": 1, "outer_planes_before_relaxing": "NbN, NbN at 2.2 Å", "on_the_relaxed_bare_face": "each element's outermost atom lies at a depth of 0.0 Å for N and 0.3 Å for Nb", "note": "The lattice lengths are the unstrained crystal's, and the bare levels the strained film's.", "bare_work_function_eV": 3.19}, "fit": "5 cells of NbN(100) on 6 of Ti₂InN(0001), with [011] along [11-20], in 48.8 Å² and 108 atoms; the film is strained by +2.3% and −1.6% in the plane and +0.2% along its normal", "values": {"work_of_separation_J_per_m2": 3.54, "shortest_distance_across_A": 2.06, "contact_potential_eV": -1.68}, "standard_errors": {}, "definitions": {"work_of_separation_J_per_m2": "The energy to part the interface into two relaxed slabs, with the film still strained.", "shortest_distance_across_A": "The shortest distance between an atom of the substrate and one of the film.", "contact_potential_eV": "The film's work function less the substrate's, on the bare faces that join."}, "search": ["the learned potential PET-MAD, with D3's dispersion, relaxed 32 placings of 2 pairs of endings, and has a work of separation of 3.82 J/m² for this one", "Ti₂InN ends, before relaxing and in one cell of its face, in Ti, N at 1.1 Å, Ti at 2.2 Å", "NbN ends, before relaxing and in one cell of its face, in NbN, NbN at 2.2 Å"], "other_endings": [], "bonding": "shortest distance across 2.06 Å (N–Ti, the film's atom first); contacts within 1.17 times their covalent radii and 0.7 Å of both atoms' shortest: N–Ti 20.5 per nm² at 2.06–2.32 Å, Nb–Ti 12.3 per nm² at 2.60–2.88 Å", "structure": {"cell_A": [[3.065, 0.0, 0.0], [0.0, 15.926, 0.0], [0.0, 0.0, 38.4]], "symbols": "In Ti N Ti In Ti N Ti In Ti N Ti In Ti N Ti In Ti N Ti In Ti N Ti In Ti N Ti In Ti N Ti In Ti N Ti In Ti N Ti In Ti N Ti In Ti N Ti Nb N Nb N Nb N Nb N Nb N Nb N Nb N Nb N Nb N Nb N Nb N Nb N Nb N Nb N Nb N Nb N Nb N Nb N Nb N Nb N Nb N Nb N Nb N Nb N Nb N Nb N Nb N Nb N Nb N Nb N", "substrate_atoms": 48, "positions_from_the_learned_potential_A": [[3.06, 1.76, 6.67], [1.53, 0.88, 9.13], [3.06, 15.92, 10.24], [3.06, 1.77, 11.34], [1.53, 0.88, 13.69], [3.06, 1.77, 16.08], [3.06, 0.05, 17.21], [1.53, 1.03, 18.43], [1.52, 4.41, 6.67], [3.06, 3.53, 9.13], [1.53, 2.65, 10.24], [1.53, 4.42, 11.34], [-0.0, 3.54, 13.69], [1.53, 4.41, 15.94], [1.53, 2.7, 17.14], [3.06, 3.74, 18.14], [3.06, 7.07, 6.67], [1.53, 6.19, 9.13], [3.06, 5.31, 10.24], [3.06, 7.07, 11.34], [1.53, 6.19, 13.69], [0.0, 7.09, 15.95], [3.06, 5.36, 16.97], [1.53, 6.19, 18.18], [1.52, 9.72, 6.67], [3.06, 8.84, 9.13], [1.53, 7.96, 10.24], [1.53, 9.73, 11.34], [3.06, 8.85, 13.69], [1.53, 9.73, 16.07], [1.53, 7.93, 17.03], [3.06, 8.59, 18.27], [3.06, 12.37, 6.67], [1.53, 11.5, 9.13], [3.06, 10.61, 10.24], [3.06, 12.38, 11.34], [1.53, 11.5, 13.69], [3.06, 12.36, 16.15], [3.06, 10.53, 17.19], [1.53, 11.29, 18.47], [1.52, 15.03, 6.67], [3.06, 14.15, 9.13], [1.53, 13.27, 10.24], [1.53, 15.04, 11.34], [3.06, 14.16, 13.69], [1.53, 15.06, 16.13], [1.53, 13.21, 17.22], [3.06, 14.15, 18.34], [1.53, 10.65, 31.46], [0.0, 12.24, 31.73], [3.06, 12.24, 29.53], [1.53, 10.65, 29.35], [1.53, 10.65, 27.19], [3.06, 12.24, 27.19], [3.06, 12.61, 25.11], [1.53, 10.99, 24.95], [1.53, 10.86, 22.72], [3.06, 12.49, 22.9], [3.06, 12.73, 20.73], [1.53, 11.15, 20.52], [1.53, 7.46, 31.46], [0.0, 9.06, 31.73], [3.06, 9.06, 29.53], [1.53, 7.47, 29.35], [1.53, 7.46, 27.19], [3.06, 9.05, 27.19], [3.06, 9.37, 25.08], [1.53, 7.79, 24.85], [1.53, 7.76, 22.46], [3.06, 9.26, 22.89], [3.05, 9.56, 20.68], [1.53, 7.76, 19.94], [1.53, 4.28, 31.46], [0.0, 5.87, 31.73], [3.06, 5.87, 29.53], [1.53, 4.28, 29.35], [1.53, 4.28, 27.19], [3.06, 5.87, 27.19], [3.06, 6.25, 25.09], [1.53, 4.66, 24.9], [1.53, 4.58, 22.68], [3.06, 6.2, 22.78], [3.06, 5.97, 20.54], [1.53, 4.48, 19.56], [1.53, 1.09, 31.46], [0.0, 2.69, 31.73], [3.06, 2.69, 29.53], [1.53, 1.1, 29.35], [1.53, 1.09, 27.19], [3.06, 2.68, 27.19], [3.06, 3.08, 25.1], [1.53, 1.47, 24.94], [1.53, 1.39, 22.71], [3.06, 2.98, 22.87], [3.06, 2.99, 20.7], [1.53, 1.35, 20.47], [1.53, 13.83, 31.46], [0.0, 15.43, 31.73], [3.06, 15.43, 29.53], [1.53, 13.84, 29.35], [1.53, 13.83, 27.19], [3.06, 15.42, 27.19], [3.06, 15.79, 25.12], [1.53, 14.19, 24.9], [1.53, 14.15, 22.69], [3.06, 15.75, 22.93], [3.06, 15.69, 20.75], [1.53, 14.23, 19.95]], "relaxed_positions_A": [[3.06, 1.76, 6.67], [1.53, 0.88, 9.13], [3.06, 15.92, 10.24], [3.06, 1.77, 11.34], [1.53, 0.88, 13.69], [3.06, 1.78, 16.13], [3.06, 0.07, 17.28], [1.53, 1.1, 18.52], [1.52, 4.41, 6.67], [3.06, 3.53, 9.13], [1.53, 2.65, 10.24], [1.53, 4.42, 11.34], [0.0, 3.54, 13.69], [1.53, 4.41, 15.97], [1.53, 2.72, 17.19], [3.06, 3.76, 18.22], [3.06, 7.07, 6.67], [1.53, 6.19, 9.13], [3.06, 5.31, 10.24], [3.06, 7.07, 11.34], [1.53, 6.19, 13.69], [-0.0, 7.07, 15.97], [3.06, 5.34, 17.0], [1.53, 6.19, 18.2], [1.52, 9.72, 6.67], [3.06, 8.84, 9.13], [1.53, 7.96, 10.24], [1.53, 9.73, 11.34], [3.06, 8.85, 13.69], [1.53, 9.74, 16.1], [1.53, 7.93, 17.0], [3.06, 8.58, 18.28], [3.06, 12.37, 6.67], [1.53, 11.5, 9.13], [3.06, 10.61, 10.24], [3.06, 12.38, 11.34], [1.53, 11.5, 13.69], [3.06, 12.37, 16.19], [3.06, 10.55, 17.22], [1.53, 11.29, 18.52], [1.52, 15.03, 6.67], [3.06, 14.15, 9.13], [1.53, 13.27, 10.24], [1.53, 15.04, 11.34], [3.06, 14.16, 13.69], [1.53, 15.09, 16.2], [1.53, 13.2, 17.26], [3.06, 14.12, 18.38], [1.54, 10.59, 31.5], [0.01, 12.18, 31.77], [3.07, 12.18, 29.58], [1.54, 10.59, 29.39], [1.54, 10.59, 27.23], [3.07, 12.18, 27.23], [3.06, 12.63, 25.17], [1.53, 10.96, 24.98], [1.53, 10.86, 22.79], [3.07, 12.5, 22.94], [3.06, 12.7, 20.79], [1.53, 11.08, 20.58], [1.54, 7.4, 31.5], [0.01, 9.0, 31.77], [3.07, 9.0, 29.58], [1.54, 7.41, 29.39], [1.54, 7.4, 27.23], [3.07, 8.99, 27.23], [3.06, 9.39, 25.13], [1.53, 7.77, 24.86], [1.53, 7.69, 22.64], [3.07, 9.28, 22.91], [3.07, 9.46, 20.73], [1.53, 7.82, 19.84], [1.54, 4.22, 31.5], [0.01, 5.81, 31.77], [3.07, 5.81, 29.58], [1.54, 4.22, 29.39], [1.54, 4.22, 27.23], [3.07, 5.81, 27.23], [3.06, 6.24, 25.15], [1.53, 4.62, 24.89], [1.53, 4.58, 22.7], [3.07, 6.15, 22.84], [3.06, 6.2, 20.56], [1.53, 4.51, 19.68], [1.54, 1.03, 31.5], [0.01, 2.63, 31.77], [3.07, 2.63, 29.58], [1.54, 1.03, 29.39], [1.54, 1.03, 27.23], [3.07, 2.62, 27.23], [3.06, 3.09, 25.16], [1.53, 1.46, 24.98], [1.53, 1.33, 22.79], [3.07, 2.96, 22.9], [3.06, 3.02, 20.73], [1.53, 1.36, 20.56], [1.54, 13.77, 31.5], [0.01, 15.37, 31.77], [3.07, 15.37, 29.58], [1.54, 13.78, 29.39], [1.54, 13.77, 27.23], [3.07, 15.36, 27.23], [3.06, 15.82, 25.17], [1.53, 14.17, 24.96], [1.53, 14.11, 22.79], [3.07, 15.7, 22.96], [3.06, 15.67, 20.81], [1.53, 14.2, 20.0]], "largest_force_eV_per_A": 0.083}, "run_times": ["structure search with the learned potential PET-MAD and D3 (108 atoms): 114 s on 16 vCPUs (Intel Xeon).", "r²SCAN+rVV10 relaxation of a slab in our DFT code, 3 runs (48 to 108 atoms): 163 to 1,330 s each on 16 vCPUs (Intel Xeon).", "r²SCAN+rVV10 single point of a slab in our DFT code, 3 runs (48 to 108 atoms): 55 to 169 s each on 16 vCPUs (Intel Xeon)."]}